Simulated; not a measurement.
{"formula": "PaCrAl", "space_group": "C2/m", "property": "electric field gradients and quadrupole couplings", "method": {"name": "r²SCAN", "program": "dft", "known_error": "In our tests on 74 crystals, 83 quadrupole couplings of various elements lay typically 10% from the measured ones, and within 25% four times in five, though small ones can be far off."}, "notes": ["The gradients are for atoms at rest. Vzz is the tensor's principal value of largest size. A coupling is the size of eQVzz/h, for the isotope's tabulated quadrupole moment Q (Stone, IAEA, INDC(NDS)-0833, 2021).", "Spin–orbit coupling is left out, which can move the gradients at and beside Pa. In our tests it moved some heavy elements' by next to nothing, and Bi's in Bi₂Se₃ by over half.", "The remaining notes are on the crystal's structure and ground state.", "Few compounds of Pa have been made, so a missing competing phase is likelier than usual.", "r²SCAN puts the magnetic metals Cr, Fe and Co too low in energy beside many of their compounds, so one that has been made can seem unstable, most of all where that element is among its competing phases.", "DFT can miss strong correlation in the 5f bands of protactinium, so the real states at the Fermi level may be quite different."], "caution": "Some of these results are doubtful; see the notes after them.", "values": {"sites": {"Pa": {"Vzz_1e21_V_per_m2": null}, "Cr": {"Vzz_1e21_V_per_m2": 8.05, "asymmetry": 0.57, "isotope": "53Cr", "quadrupole_coupling_size_MHz": 29.2, "highest_NQR_line_MHz": 15.4}, "Al": {"Vzz_1e21_V_per_m2": 1.83, "asymmetry": 0.72, "Vzz_axis": "at 89° to its shortest bond (to Cr)", "isotope": "27Al", "quadrupole_coupling_size_MHz": 6.47, "highest_NQR_line_MHz": 1.79}}}, "structure": {"cell": {"a": 10.832, "b": 4.525, "c": 4.642, "beta": 101.5}, "sites": [["Pa", "4i", 0.1321, 0, 0.3048], ["Cr", "4i", 0.1921, 0, 0.8751], ["Al", "4i", 0.4215, 0, 0.2135]], "relaxed_in": "r²SCAN", "starting_structure": "a calculated one from the Open Quantum Materials Database"}, "ground_state": {"method": "r²SCAN", "program": "dft", "energy_above_hull_meV_per_atom": 106, "magnetic_order": "none"}, "notes_on_the_results": {"notes": ["In 10²¹ V/m², Vzz comes out as +83.0 (asymmetry 0.08) at Pa. That isn't given as a value, since the f shell may be partly filled, and this calculation can't be relied on for which of its orbitals are filled.", "By Löwdin's projections, Al's p orbital along the axis of Vzz holds 0.66 electrons, and the two across it 0.72 each on average. These counts move charge from anions to cations, so they compare only between sites with like neighbours, and to about 0.03 electron. In our tests an imbalance of under 0.2 electron followed the gradient poorly.", "At Cr, a coarser mesh of k-points may change the gradient by up to a quarter, or by 0.04 × 10²¹ V/m² where it is small."]}, "run_times": {"this_property": ["r²SCAN single point with electric field gradients, 2 runs (6 atoms): 40 s (1,890 k-points) and 67 s (3,888 k-points) on 16 vCPUs (Intel Xeon).", "r²SCAN single point (6 atoms, 864 k-points): 33 s on 4 vCPUs (AMD EPYC).", "Together these used 31 vCPU-minutes."]}}